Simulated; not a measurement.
{"formula": "Co3(PO4)2·H2O", "space_group": "P2_1/c", "property": "refractive index and optical absorption", "method": {"name": "r²SCAN+U by independent particles, moved to HSE06's gap, without excitons, local fields, phonons or spin–orbit coupling", "program": "dft", "known_error": "We have no test on magnets, and in our tests on 54 other crystals with direct gaps over 1.2 eV, it missed the refractive index measured below the gap by 3% on average."}, "notes": ["In a magnet one shift for all transitions is crude, and those within an ion's own shell, which colour many such crystals, are missing.", "The onsets share the error of HSE06's gap. In our tests on 44 magnetic insulators of 3d metals, HSE06 missed the measured gap, mostly an edge of absorption, by 0.7 eV on average, and was usually too wide.", "The remaining notes are on the crystal's structure and ground state.", "In our tests on oxides, the gap in r²SCAN with a U missed measured ones by 0.5 eV on average, and was about as often too wide as too narrow.", "r²SCAN+U can choose the wrong magnetic order, or give one to a crystal that really has none."], "values": {"refractive_index_at_long_wavelengths": 1.67, "electronic_permittivity": 2.8, "refractive_index_at_589_nm": 1.69, "refractive_index_at_589_nm_by_polarisation": {"along b": 1.68, "nearly perpendicular to the ab plane": 1.68, "at 7° from a": 1.71}, "birefringence_at_long_wavelengths": 0.026, "birefringence_at_589_nm": 0.028, "abbe_number": 50, "onset_of_direct_absorption_at_1_per_μm_eV": 4.72, "onset_above_band_gap_eV": 0.17, "onset_of_direct_absorption_at_10_per_μm_eV": 6.16, "direct_absorption_at_589_nm_per_μm": 0, "efficiency_of_an_ideal_solar_cell_0.5_μm_thick_by_direct_absorption_percent": 0.0}, "structure": {"cell": {"a": 8.736, "b": 4.881, "c": 16.818, "beta": 95.88}, "sites": [["Co", "4e", 0.068, 0.2108, 0.3468], ["Co", "4e", 0.168, 0.295, 0.0582], ["Co", "4e", 0.4347, 0.5075, 0.3234], ["H", "4e", 0.4122, 0.702, 0.0669], ["H", "4e", 0.429, 0.0526, 0.4078], ["P", "4e", 0.1844, 0.7088, 0.4458], ["P", "4e", 0.2643, 0.0172, 0.2211], ["O", "4e", 0.0383, 0.6479, 0.9024], ["O", "4e", 0.1138, 0.64, 0.711], ["O", "4e", 0.1406, 0.0992, 0.9525], ["O", "4e", 0.2164, 0.675, 0.0305], ["O", "4e", 0.2468, 0.2422, 0.2855], ["O", "4e", 0.3099, 0.1599, 0.1446], ["O", "4e", 0.3181, 0.7489, 0.397], ["O", "4e", 0.4046, 0.6684, 0.7453], ["O", "4e", 0.4788, 0.2317, 0.4159]], "relaxed_in": "r²SCAN+U (U = 2.3 eV on Co)", "starting_structure": "a measured one from the Crystallography Open Database"}, "ground_state": {"method": "r²SCAN+U", "program": "dft", "energy_above_hull_meV_per_atom": 12, "magnetic_order": "antiferromagnetic"}, "notes_on_the_results": {"notes": ["Every transition is moved up by 1.12 eV, which makes the least direct gap 4.56 eV, as in HSE06. That is also its band gap, to within 0.02 eV.", "The transition across r²SCAN+U's least direct gap, at Γ, is forbidden or nearly so: its Kane energy 2|p|²/m is under 0.01 eV. The first transition at that point whose mean Kane energy is 1 eV or more lies 2.97 eV higher.", "Some polarisation reaches 1 per μm at 4.70 eV, and at 4.87 eV all of them do, a spread of 0.17 eV. The first polarisation lies at 10° from a and the last along b, 90° apart. In between, the strongest absorption falls back to 1.9 per μm, at 4.84 eV."]}, "run_times": {"this_property": ["HSE06 single point with band energies (64 atoms, 8 k-points, bands at 5 k-points, spin-polarised): 2.0 min on 32 vCPUs (AMD EPYC).", "r²SCAN+U single point with independent-particle optics (64 atoms, 70 k-points, 459 bands, k·p interpolation between the k-points, spin-polarised): 8.4 min on 16 vCPUs (AMD EPYC).", "r²SCAN+U single point with independent-particle optics (64 atoms, 70 k-points, 1 k-point for the optics, 153 empty bands, spin-polarised): 19 min on 16 vCPUs (AMD EPYC).", "Together these used 8.3 vCPU-hours."]}}